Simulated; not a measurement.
{"formula": "CdZn2Se3", "space_group": "Cc", "property": "Raman spectrum", "method": {"name": "harmonic modes at Γ, from force constants by displacements in r²SCAN+rVV10, and Born charges and Raman tensors by perturbation theory in r²SCAN, with Placzek's formula for a powder's areas at 532 nm and 300 K, off resonance", "program": "The DFT code, with our own scripts for the modes, their symmetries and their areas", "known_error": "In our tests on 40 insulators, half of 110 measured Raman lines were met within 1.4%, and nine in ten within 7%; the line of largest area was the one that is measured strongest in 8 of 10 crystals (whose spectra we took from memory), and no efficiency was set against a measured one."}, "notes": ["Strongest means of largest area. Widths aren't calculated, and a narrow line may stand taller.", "Only a few kinds of bond are examined in naming a mode's motion, so it may also stretch others.", "The remaining notes are on the crystal's structure and ground state.", "The gap in r²SCAN+rVV10 is typically 20 to 30% too narrow, by our tests."], "caution": "Some of these results are doubtful; see the notes after them.", "structure": {"cell": {"a": 7.084, "b": 12.316, "c": 7.061, "beta": 109.12}, "sites": [["Cd", "4a", 0, 0.0866, 0], ["Zn", "4a", 0.0004, 0.4169, 0.0027], ["Zn", "4a", 0.0014, 0.2546, 0.5036], ["Se", "4a", 0.1069, 0.4185, 0.37], ["Se", "4a", 0.1348, 0.2615, 0.8719], ["Se", "4a", 0.1373, 0.0938, 0.3931]], "relaxed_in": "r²SCAN+rVV10", "starting_structure": "a calculated one from the Alexandria database"}, "values": {"lines_allowed_by_symmetry": 33, "strongest_line_cm-1": 57, "strongest_line_percent_of_area": 22, "strongest_line_efficiency_1e-9_per_cm_per_sr": 68, "total_efficiency_1e-9_per_cm_per_sr": 310, "lines": [{"frequency_cm-1": 42, "symmetry": "A″", "area_percent_of_strongest": null, "kinetic_energy_and_motion": "Cd 47%, Se 38%, Zn 15%"}, {"frequency_cm-1": 44, "symmetry": "A′", "area_percent_of_strongest": null, "kinetic_energy_and_motion": "Cd 40%, Se 40%, Zn 20%"}, {"frequency_cm-1": 52, "symmetry": "A″", "area_percent_of_strongest": 4, "kinetic_energy_and_motion": "Cd 43%, Se 35%, Zn 22%"}, {"frequency_cm-1": 57, "symmetry": "A′", "area_percent_of_strongest": 100, "kinetic_energy_and_motion": "Se 36%, Cd 35%, Zn 29%"}, {"frequency_cm-1": 64, "symmetry": "A′", "area_percent_of_strongest": 87, "kinetic_energy_and_motion": "Zn 41%, Se 35%, Cd 25%"}, {"frequency_cm-1": 67, "symmetry": "A″", "area_percent_of_strongest": 9, "kinetic_energy_and_motion": "Zn 49%, Se 37%"}, {"frequency_cm-1": 77, "symmetry": "A″", "area_percent_of_strongest": 31, "kinetic_energy_and_motion": "Zn 36%, Cd 34%, Se 30%"}, {"frequency_cm-1": 80, "symmetry": "A′", "area_percent_of_strongest": 14, "kinetic_energy_and_motion": "Zn 43%, Se 33%, Cd 24%"}, {"frequency_cm-1": 86, "symmetry": "A′", "area_percent_of_strongest": 9, "kinetic_energy_and_motion": "Zn 54%, Se 33%"}, {"frequency_cm-1": 87, "symmetry": "A″", "area_percent_of_strongest": 5, "kinetic_energy_and_motion": "Zn 55%, Se 33%"}, {"frequency_cm-1": 149, "symmetry": "A″", "area_percent_of_strongest": 1, "kinetic_energy_and_motion": "Zn 40%, Cd 38%, Se 23%"}, {"frequency_cm-1": 150, "symmetry": "A′", "area_percent_of_strongest": 65, "kinetic_energy_and_motion": "Zn 38%, Se 35%, Cd 27%"}, {"frequency_cm-1": 157, "symmetry": "A″", "area_percent_of_strongest": "<1", "kinetic_energy_and_motion": "Zn 52%, Se 30%, Cd 18%"}, {"frequency_cm-1": 158, "symmetry": "A′", "area_percent_of_strongest": 14, "kinetic_energy_and_motion": "Zn 53%, Se 28%, Cd 19%"}, {"frequency_cm-1": 161, "symmetry": "A″", "area_percent_of_strongest": "<1", "kinetic_energy_and_motion": "Se 52%, Zn 41%"}, {"frequency_cm-1": 177, "symmetry": "A′", "area_percent_of_strongest": 39, "kinetic_energy_and_motion": "Se 76%, Cd 21%"}, {"frequency_cm-1": 178, "symmetry": "A″", "area_percent_of_strongest": 15, "kinetic_energy_and_motion": "Se 71%, Cd 16%"}, {"frequency_cm-1": 184, "symmetry": "A′", "area_percent_of_strongest": 12, "kinetic_energy_and_motion": "Se 67%, Cd 23%"}, {"frequency_cm-1": 187, "symmetry": "A″", "area_percent_of_strongest": 1, "kinetic_energy_and_motion": "Se 77%, Cd 18%"}, {"frequency_cm-1": 188, "symmetry": "A′", "area_percent_of_strongest": 3, "kinetic_energy_and_motion": "Se 73%, Cd 18%"}, {"frequency_cm-1": 190, "symmetry": "A″", "area_percent_of_strongest": 1, "kinetic_energy_and_motion": "Se 64%, Cd 18%, Zn 18%"}, {"frequency_cm-1": 195, "symmetry": "A″", "area_percent_of_strongest": 3, "kinetic_energy_and_motion": "Se 53%, Zn 44%; stretches Zn–Se"}, {"frequency_cm-1": 200, "symmetry": "A′", "area_percent_of_strongest": 5, "kinetic_energy_and_motion": "Se 57%, Zn 42%; stretches Zn–Se"}, {"frequency_cm-1": 201, "symmetry": "A′", "area_percent_of_strongest": 5, "kinetic_energy_and_motion": "Zn 52%, Se 47%; stretches Zn–Se"}, {"frequency_cm-1": 204, "symmetry": "A″", "area_percent_of_strongest": 4, "kinetic_energy_and_motion": "Se 52%, Zn 44%; stretches Zn–Se"}, {"frequency_cm-1": 205, "symmetry": "A′", "area_percent_of_strongest": 5, "kinetic_energy_and_motion": "Se 55%, Zn 44%; stretches Zn–Se"}, {"frequency_cm-1": 207, "symmetry": "A″", "area_percent_of_strongest": "<1", "kinetic_energy_and_motion": "Se 64%, Zn 35%; stretches Zn–Se"}, {"frequency_cm-1": 210, "symmetry": "A″", "area_percent_of_strongest": 3, "kinetic_energy_and_motion": "Se 61%, Zn 39%; stretches Zn–Se"}, {"frequency_cm-1": 211, "symmetry": "A′", "area_percent_of_strongest": 5, "kinetic_energy_and_motion": "Se 57%, Zn 42%; stretches Zn–Se"}, {"frequency_cm-1": 216, "symmetry": "A″", "area_percent_of_strongest": 3, "kinetic_energy_and_motion": "Se 68%, Zn 29%; stretches Zn–Se"}, {"frequency_cm-1": 218, "symmetry": "A′", "area_percent_of_strongest": 5, "kinetic_energy_and_motion": "Se 66%, Zn 31%; stretches Zn–Se"}, {"frequency_cm-1": 224, "symmetry": "A′", "area_percent_of_strongest": 7, "kinetic_energy_and_motion": "Se 64%, Zn 35%; stretches Zn–Se"}, {"frequency_cm-1": 225, "symmetry": "A″", "area_percent_of_strongest": 8, "kinetic_energy_and_motion": "Se 64%, Zn 35%; stretches Zn–Se"}], "optical_modes_by_where_symmetry_allows_them": {"Raman and infrared": "16A′ + 17A″"}, "mean_electronic_permittivity": 6.47}, "ground_state": {"method": "r²SCAN+rVV10", "program": "dft", "energy_above_hull_meV_per_atom": 7, "magnetic_order": "none"}, "notes_on_the_results": {"notes": ["Its lines under 50 cm⁻¹ aren't counted among the strongest, in the shares or in the efficiencies. They lie close to the laser's own line, and their areas go nearly as the inverse square of an unsure frequency. As calculated, and in percent of the strongest line above 50 cm⁻¹, those areas are 2 at 42 and 13 at 44 cm⁻¹.", "The line at 64 cm⁻¹ is 87% as strong as the strongest, so a small error could make them change places.", "In the vibration at 57 cm⁻¹, with the largest move of an atom taken as 0.1 Å, the first-order changes of length include −0.01 to +0.03 Å for Cd–Se (2.62 to 2.63 Å long).", "For the three strongest lines above 50 cm⁻¹, the sites with at least 15% of the kinetic energy are: Cd (35%), Zn2 (21%) and Se2 (20%) in the A′ line at 57 cm⁻¹; Cd (25%), Zn1 (20%), Zn2 (20%) and Se2 (19%) in the A′ line at 64 cm⁻¹; Cd (27%), Zn1 (23%), Se3 (22%) and Zn2 (15%) in the A′ line at 150 cm⁻¹. An element's sites are numbered in the structure's order.", "With a least direct gap of only 1.51 eV in r²SCAN+rVV10, the Raman strengths are rough, and in our test a gap of 1.2 eV gave ZnO the wrong strongest line. They grow fast as a gap narrows, so any error in the gap shows in them, and a laser of 2.33 eV that is near the real gap, or above it, gives other strengths, by resonance.", "Polar modes are given at their transverse frequencies, with only the Raman area that is scattered within about 15 cm⁻¹ of those. Their longitudinal and oblique waves scatter at other frequencies, up to 243 cm⁻¹, and are left out of the lines, the total and the shares.", "A separate calculation of its harmonic spectrum, by frozen waves, found no imaginary mode at its own wavevectors."]}, "run_times": {"this_property": ["r²SCAN+rVV10 finite-difference Γ-point phonons with their ground state (12 atoms, 60 k-points): 4.1 min on 16 vCPUs (AMD EPYC).", "r²SCAN DFPT permittivity and Born charges with their ground state (12 atoms, 60 k-points, 5×5×5 k-mesh for the density and further k-points of its own for the field's response): 4.4 min on 4 vCPUs (AMD EPYC 9R05).", "r²SCAN DFPT Raman tensors and χ⁽²⁾ with their ground state (12 atoms, 4×4×4 k-mesh, 7×7×7 k-mesh for the density and further k-points of its own for the field's response): 31 min on 16 vCPUs (Intel Xeon).", "Together these used 9.6 vCPU-hours."]}}